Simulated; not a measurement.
{"formula": "CaMg14FeO16", "space_group": "P4/mmm", "property": "Bader charges", "method": {"name": "r²SCAN+U (U = 2.5 eV on Fe), with Bader's analysis of the density", "program": "our DFT code", "known_error": "In our tests on over 100 crystals, our DFT code's and VASP's mean charges of an element differed by 0.01 e in the median, and by about 0.3 e at most, in perchlorates, where our DFT code's match a calculation with all the electrons."}, "notes": ["Sites are numbered by element in the order of the structure's list, and are given only where an element's atoms differ by 0.05 e or more.", "A Bader charge is not an oxidation state: in a salt it's usually smaller, and in an alloy it also counts how the atoms share the space.", "Our own script averages the atoms' charges, and gives any maximum of the density on a bond between two like atoms of a non-metal or metalloid to those atoms.", "The remaining notes are on the crystal's structure and ground state.", "In our tests on oxides, the gap in r²SCAN with a U missed measured ones by 0.5 eV on average, and was about as often too wide as too narrow.", "r²SCAN+U can choose the wrong magnetic order, or give one to a crystal that really has none."], "caution": "The crystal's structure or ground state is in some doubt; see the notes after the results.", "values": {"mean_charges_e": {"Ca": 1.47, "Mg": 1.74, "Fe": 1.39, "O": -1.71}, "charges_of_unlike_sites_e": {"O1": -1.64, "O2": -1.63, "O3": -1.74, "O4": -1.75, "O5": -1.7, "O6": -1.69}, "mean_basin_volumes_Å3": {"Ca": 9.6, "Mg": 4.6, "Fe": 9.1, "O": 14.2}}, "structure": {"cell": {"a": 8.524, "c": 4.263}, "sites": [["Ca", "1a", 0, 0, 0], ["Mg", "2f", 0, 0.5, 0], ["Mg", "4j", 0.2535, 0.2535, 0], ["Mg", "4m", 0.2556, 0, 0.5], ["Mg", "4o", 0.248, 0.5, 0.5], ["Fe", "1c", 0.5, 0.5, 0], ["O", "1b", 0, 0, 0.5], ["O", "1d", 0.5, 0.5, 0.5], ["O", "2e", 0, 0.5, 0.5], ["O", "4k", 0.2507, 0.2507, 0.5], ["O", "4l", 0.2632, 0, 0], ["O", "4n", 0.2464, 0.5, 0]], "relaxed_in": "r²SCAN+U (U = 2.5 eV on Fe)", "starting_structure": "a calculated one from the Materials Project"}, "ground_state": {"method": "r²SCAN+U", "program": "our DFT code", "energy_above_hull_meV_per_atom": 43, "magnetic_order": "antiferromagnetic"}, "notes_on_the_results": {"notes": ["The remaining notes are on the crystal's structure and ground state.", "The lowest calculated mixture of competing phases rests on the fitted energy of Fe, with which that metal's compounds are usually off by 0.1 eV for each of its atoms, and seldom by over 0.3. Alloys and other metal-rich compounds of Fe are left out in r²SCAN+U, and one of them might lower the mixture."]}, "run_times": {"this_property": ["Our DFT code, r²SCAN+U single point with Bader charges (64 atoms, 72 k-points, spin-polarised): 1.9 min on 16 vCPUs (Intel Xeon)."]}}